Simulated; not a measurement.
{"material": "GaS on WSi₂N₄", "family": "stacked monolayers of unlike semiconductors", "design": {"first": "WSi2N4", "second": "GaS"}, "what": "The band offsets of one monolayer on another. The barrier for an electron is the second sheet's conduction edge less the first's, and for a hole the first's valence edge less the second's. Where a sheet's two faces are of different elements, the one named last faces the other sheet. A polar sheet's free structure may be given either way up. No sheet's stability was tested. Structures are Cartesian, in Å.", "method": "Each free sheet is relaxed in r²SCAN+rVV10 within its structure type, after a rough relaxation in PBEsol. Its band edges against the vacuum are HSE06's, with r²SCAN's shift by spin–orbit coupling. A slightly strained common cell, relaxed in r²SCAN+rVV10, adds the dipole that joining makes. It stands for a twisted or incommensurate stack, on which the spacing and binding depend. The sheets' mixing of states and screening of each other are left out, as are excitons, and an alloy is one ordered cell. All is in VASP, without spin polarisation.", "check_against_measurements": {"summary": "No barrier for electrons was scored against a measurement in this family. Five between dichalcogenides of Mo, W or Pt were missed by 0.07 eV on average (Baranowski 2017, Li 2021, Catanzaro 2023, Zhao 2024, Zhang 2025). The one that was found for another sheet, from MoS₂ into BN, is converted from two measurements for holes that disagree (Xing 2020, Huberich 2026), and the calculation is 1.3 eV under their mean. The barrier for holes failed its check, mostly through doubtful measurements that it missed by up to 2.8 eV, as from WSe₂ into SnS₂ (Zribi 2019). It was 0.4 to 0.5 eV too small into BN from three dichalcogenides (Ulstrup 2019, Sushko 2020, Magorrian 2022), and 0.4 too large from MoSe₂ into PbI₂ (Xiao 2020). From WS₂ into GaS it is 0.97 eV, against 0.58 for stoichiometric GaS and 0.92 for a sulphur-poor film (Lu 2021). The least change below is a guess from those misses. No binding energy was checked.", "properties": {"barrier for electrons": {"bar": "unchecked", "least_change_taken_as_resolved": "0.6 eV"}}, "failed": {"barrier for holes": "an error in a change of 1.12 eV, against a bar of 0.35 and 1.07 for predicting no change, mostly through three doubtful measurements among nine"}}, "caution": "Some of these results are doubtful; see the notes after them.", "first": {"name": "WSi2N4", "formula": "WSi2N4", "structure_type": "seven planes, like MoSi₂N₄", "edges_against_the_facing_vacuum_eV": {"r2SCAN": {"valence": -5.199, "conduction": -2.913}, "HSE06": {"valence": -5.583, "conduction": -2.824}, "HSE06_with_spin_orbit_shift": {"valence": -5.598, "conduction": -2.868}}, "edges_in_this_cell's_zone": ["Γ", "K"], "gap_eV": 2.73, "least_direct_gap_eV": 2.76, "vacuum_rise_from_far_to_facing_side_eV": 0.0, "before_relaxing": {"symbols": ["N", "Si", "N", "W", "N", "Si", "N"], "cell": [[2.9484, 0.0, 0.0], [-1.4742, 2.553389, 0.0], [0.0, 0.0, 21.318539]], "positions": [[1.4742, 0.85113, 7.0], [0.0, 1.70226, 7.643982], [0.0, 1.70226, 9.463982], [0.0, 0.0, 10.659269], [0.0, 1.70226, 11.854557], [0.0, 1.70226, 13.674557], [1.4742, 0.85113, 14.318539]]}, "relaxed": {"symbols": ["N", "Si", "N", "W", "N", "Si", "N"], "cell": [[2.895136, 0.0, 0.0], [-1.447568, 2.507261, 0.0], [0.0, 0.0, 20.969224]], "positions": [[1.447568, 0.835754, 7.0], [0.0, 1.671507, 7.492922], [0.0, 1.671507, 9.227917], [0.0, -0.0, 10.484612], [0.0, 1.671507, 11.741307], [0.0, 1.671507, 13.476302], [1.447568, 0.835754, 13.969224]]}}, "second": {"name": "GaS", "formula": "GaS", "structure_type": "like GaSe, with pairs of bonded cations", "edges_against_the_facing_vacuum_eV": {"r2SCAN": {"valence": -6.477, "conduction": -3.628}, "HSE06": {"valence": -6.811, "conduction": -3.51}, "HSE06_with_spin_orbit_shift": {"valence": -6.807, "conduction": -3.509}}, "edges_in_this_cell's_zone": ["0.34 Å⁻¹ from Γ", "M"], "gap_eV": 3.297, "least_direct_gap_eV": 3.82, "vacuum_rise_from_far_to_facing_side_eV": 0.0, "before_relaxing": {"symbols": ["S", "Ga", "Ga", "S"], "cell": [[3.4958, 0.0, 0.0], [-1.7479, 3.027452, 0.0], [0.0, 0.0, 18.517846]], "positions": [[0.0, 2.018301, 7.0], [0.0, 0.0, 8.038923], [0.0, 0.0, 10.478923], [0.0, 2.018301, 11.517846]]}, "relaxed": {"symbols": ["S", "Ga", "Ga", "S"], "cell": [[3.574396, 0.0, 0.0], [-1.787198, 3.095518, 0.0], [0.0, 0.0, 18.595889]], "positions": [[-0.0, 2.063679, 7.0], [-0.0, 0.0, 8.078039], [-0.0, 0.0, 10.51785], [-0.0, 2.063679, 11.595889]]}}, "alignment": "type II, with electrons in GaS and holes in WSi₂N₄, 2.17 eV apart", "barriers_from_first_into_second_eV": {"electron": -0.559, "hole": 1.126}, "stack": {"principal_strains": [[-0.0281, -0.0281], [0.0307, 0.0307]], "spacing_A": 3.358, "rigid_binding_meV_per_A2": 16.69, "rise_of_second_sheet_by_the_dipole_eV": 0.082, "before_relaxing": {"symbols": ["N", "Si", "N", "W", "N", "Si", "N", "N", "Si", "N", "W", "N", "Si", "N", "N", "Si", "N", "W", "N", "Si", "N", "N", "Si", "N", "W", "N", "Si", "N", "N", "Si", "N", "W", "N", "Si", "N", "N", "Si", "N", "W", "N", "Si", "N", "N", "Si", "N", "W", "N", "Si", "N", "N", "Si", "N", "W", "N", "Si", "N", "N", "Si", "N", "W", "N", "Si", "N", "N", "Si", "N", "W", "N", "Si", "N", "N", "Si", "N", "W", "N", "Si", "N", "N", "Si", "N", "W", "N", "Si", "N", "S", "Ga", "Ga", "S", "S", "Ga", "Ga", "S", "S", "Ga", "Ga", "S", "S", "Ga", "Ga", "S", "S", "Ga", "Ga", "S", "S", "Ga", "Ga", "S", "S", "Ga", "Ga", "S"], "cell": [[9.747202, 0.0, 0.0], [-4.8736, 8.441325, 0.0], [0.0, 0.0, 28.760113]], "positions": [[-1.624533, 5.62755, 7.0], [-0.812267, 7.034437, 7.492922], [-0.812267, 7.034437, 9.227917], [-2.4368, 7.034437, 10.484612], [-0.812267, 7.034437, 11.741307], [-0.812267, 7.034437, 13.476302], [-1.624533, 5.62755, 13.969224], [-1.624533, 2.813775, 7.0], [-0.812267, 4.220662, 7.492922], [-0.812267, 4.220662, 9.227917], [-2.4368, 4.220662, 10.484612], [-0.812267, 4.220662, 11.741307], [-0.812267, 4.220662, 13.476302], [-1.624533, 2.813775, 13.969224], [0.812267, 4.220662, 7.0], [1.624533, 5.62755, 7.492922], [1.624533, 5.62755, 9.227917], [0.0, 5.62755, 10.484612], [1.624533, 5.62755, 11.741307], [1.624533, 5.62755, 13.476302], [0.812267, 4.220662, 13.969224], [3.249068, 5.62755, 7.0], [4.061334, 7.034437, 7.492922], [4.061334, 7.034437, 9.227917], [2.436801, 7.034437, 10.484612], [4.061334, 7.034437, 11.741307], [4.061334, 7.034437, 13.476302], [3.249068, 5.62755, 13.969224], [0.812267, 1.406887, 7.0], [1.624533, 2.813775, 7.492922], [1.624533, 2.813775, 9.227917], [0.0, 2.813775, 10.484612], [1.624533, 2.813775, 11.741307], [1.624533, 2.813775, 13.476302], [0.812267, 1.406887, 13.969224], [3.249068, 2.813775, 7.0], [4.061334, 4.220662, 7.492922], [4.061334, 4.220662, 9.227917], [2.436801, 4.220662, 10.484612], [4.061334, 4.220662, 11.741307], [4.061334, 4.220662, 13.476302], [3.249068, 2.813775, 13.969224], [5.685868, 4.220662, 7.0], [-3.249067, 5.62755, 7.492922], [-3.249067, 5.62755, 9.227917], [4.873601, 5.62755, 10.484612], [-3.249067, 5.62755, 11.741307], [-3.249067, 5.62755, 13.476302], [5.685868, 4.220662, 13.969224], [-4.061333, 7.034437, 7.0], [1.624533, 0.0, 7.492922], [1.624533, 0.0, 9.227917], [0.0, 0.0, 10.484612], [1.624533, 0.0, 11.741307], [1.624533, 0.0, 13.476302], [-4.061333, 7.034437, 13.969224], [3.249068, -0.0, 7.0], [4.061334, 1.406887, 7.492922], [4.061334, 1.406887, 9.227917], [2.4368, 1.406887, 10.484612], [4.061334, 1.406887, 11.741307], [4.061334, 1.406887, 13.476302], [3.249068, -0.0, 13.969224], [5.685868, 1.406887, 7.0], [6.498134, 2.813775, 7.492922], [6.498134, 2.813775, 9.227917], [4.873601, 2.813775, 10.484612], [6.498134, 2.813775, 11.741307], [6.498134, 2.813775, 13.476302], [5.685868, 1.406887, 13.969224], [0.812267, 7.034437, 7.0], [6.498134, 0.0, 7.492922], [6.498134, 0.0, 9.227917], [4.873601, 0.0, 10.484612], [6.498134, 0.0, 11.741307], [6.498134, 0.0, 13.476302], [0.812267, 7.034437, 13.969224], [8.122668, -0.0, 7.0], [-0.812267, 1.406887, 7.492922], [-0.812267, 1.406887, 9.227917], [7.310401, 1.406887, 10.484612], [-0.812267, 1.406887, 11.741307], [-0.812267, 1.406887, 13.476302], [8.122668, -0.0, 13.969224], [5.879829, 0.973935, 21.760113], [7.272287, 2.581807, 20.682074], [7.272287, 2.581807, 18.242263], [5.879829, 0.973935, 17.164224], [3.094915, 3.385743, 21.760113], [4.487372, 4.993614, 20.682074], [4.487372, 4.993614, 18.242263], [3.094915, 3.385743, 17.164224], [-2.474915, 8.209357, 21.760113], [3.791143, 1.375904, 20.682074], [3.791143, 1.375904, 18.242263], [-2.474915, 8.209357, 17.164224], [0.31, 5.79755, 21.760113], [1.702458, 7.405421, 20.682074], [1.702458, 7.405421, 18.242263], [0.31, 5.79755, 17.164224], [-0.386229, 2.179839, 21.760113], [1.006229, 3.787711, 20.682074], [1.006229, 3.787711, 18.242263], [-0.386229, 2.179839, 17.164224], [3.791143, 7.003453, 21.760113], [0.31, 0.17, 20.682074], [0.31, 0.17, 18.242263], [3.791143, 7.003453, 17.164224], [6.576058, 4.591646, 21.760113], [-1.778686, 6.199518, 20.682074], [-1.778686, 6.199518, 18.242263], [6.576058, 4.591646, 17.164224]]}, "relaxed": {"symbols": ["N", "Si", "N", "W", "N", "Si", "N", "N", "Si", "N", "W", "N", "Si", "N", "N", "Si", "N", "W", "N", "Si", "N", "N", "Si", "N", "W", "N", "Si", "N", "N", "Si", "N", "W", "N", "Si", "N", "N", "Si", "N", "W", "N", "Si", "N", "N", "Si", "N", "W", "N", "Si", "N", "N", "Si", "N", "W", "N", "Si", "N", "N", "Si", "N", "W", "N", "Si", "N", "N", "Si", "N", "W", "N", "Si", "N", "N", "Si", "N", "W", "N", "Si", "N", "N", "Si", "N", "W", "N", "Si", "N", "S", "Ga", "Ga", "S", "S", "Ga", "Ga", "S", "S", "Ga", "Ga", "S", "S", "Ga", "Ga", "S", "S", "Ga", "Ga", "S", "S", "Ga", "Ga", "S", "S", "Ga", "Ga", "S"], "cell": [[9.747202, 0.0, 0.0], [-4.8736, 8.441325, 0.0], [0.0, 0.0, 28.945522]], "positions": [[-1.624564, 5.627507, 7.00009], [-0.812249, 7.03438, 7.527647], [-0.812264, 7.033928, 9.257666], [-2.436623, 7.034363, 10.541584], [-0.811364, 7.033769, 11.824429], [-0.810239, 7.034105, 13.554499], [-1.62403, 5.62888, 14.086929], [-1.624323, 2.813728, 7.000176], [-0.812187, 4.220698, 7.527757], [-0.812104, 4.220775, 9.2579], [7.310807, 4.221508, 10.54069], [-0.812189, 4.221037, 11.826633], [-0.812405, 4.22121, 13.557736], [-1.627438, 2.815279, 14.084428], [0.812346, 4.220788, 7.00014], [1.624592, 5.627626, 7.5279], [1.624617, 5.627706, 9.258141], [0.000393, 5.627187, 10.541243], [1.624315, 5.626998, 11.826494], [1.623884, 5.626976, 13.557615], [0.812702, 4.218628, 14.086876], [3.249109, 5.627739, 7.000319], [4.061419, 7.034507, 7.528186], [4.061513, 7.034675, 9.258701], [2.437359, 7.034086, 10.542257], [4.061264, 7.034401, 11.829122], [4.060869, 7.034633, 13.561096], [3.248314, 5.624795, 14.086217], [0.812339, 1.406849, 7.000303], [1.624525, 2.813831, 7.527645], [1.624013, 2.813848, 9.257598], [-0.000601, 2.813836, 10.541387], [1.623506, 2.81356, 11.823722], [1.623871, 2.812266, 13.553536], [0.813746, 1.405946, 14.0854], [3.249099, 2.813903, 7.0], [4.061378, 4.220806, 7.527598], [4.06119, 4.22145, 9.257595], [2.436405, 4.220744, 10.54031], [4.060791, 4.220937, 11.822124], [4.05924, 4.219834, 13.551526], [3.249762, 2.810602, 14.071218], [5.685944, 4.220749, 7.000154], [6.498176, 5.627628, 7.527903], [6.498113, 5.627976, 9.258212], [4.873721, 5.62835, 10.541943], [6.498645, 5.627979, 11.826201], [6.497967, 5.627436, 13.557279], [5.682905, 4.219656, 14.077908], [-4.061349, 7.034431, 7.000274], [1.624489, -5.3e-05, 7.527936], [1.624013, -0.000437, 9.25823], [-0.000195, -0.000161, 10.542998], [1.624685, -0.000358, 11.825769], [1.625994, -0.001222, 13.556775], [-4.060435, 7.034256, 14.088598], [3.248972, -7.7e-05, 7.000071], [4.061354, 1.406879, 7.527154], [4.061212, 1.406658, 9.256773], [2.43609, 1.406561, 10.539524], [4.061398, 1.406545, 11.818613], [4.062172, 1.406379, 13.545828], [3.253042, 0.00126, 14.076268], [5.686012, 1.406867, 7.00001], [6.498286, 2.81383, 7.52746], [6.498763, 2.814099, 9.257265], [4.873759, 2.814311, 10.538413], [6.498538, 2.814838, 11.821345], [6.497537, 2.815807, 13.550218], [5.684754, 1.409286, 14.06959], [0.812319, 7.034489, 7.000211], [6.498286, -1.9e-05, 7.527741], [6.498884, -0.000349, 9.257838], [4.874156, -0.000671, 10.539138], [6.498782, -0.000242, 11.823415], [6.499024, 0.001481, 13.55327], [0.813969, 7.036436, 14.083765], [8.122829, 2.4e-05, 7.000357], [8.935051, 1.406868, 7.528019], [8.935252, 1.406643, 9.258392], [7.31092, 1.406893, 10.540356], [8.934892, 1.407474, 11.826933], [8.935252, 1.408219, 13.558481], [8.121597, 0.001973, 14.087408], [5.87854, 0.975272, 21.938299], [7.27328, 2.582504, 20.910412], [7.274478, 2.581325, 18.465641], [5.882285, 0.970295, 17.44505], [3.094309, 3.382449, 21.941793], [4.485121, 4.988722, 20.913809], [4.488774, 4.993771, 18.465759], [3.092073, 3.390954, 17.443945], [-2.475375, 8.210583, 21.941098], [3.789463, 1.374936, 20.911697], [3.788182, 1.37553, 18.465023], [-2.480014, 8.208851, 17.439045], [0.309945, 5.798346, 21.945522], [1.706167, 7.40333, 20.915844], [1.704618, 7.403022, 18.466123], [0.309053, 5.797912, 17.436254], [-0.388442, 2.178759, 21.943642], [1.002151, 3.791065, 20.916576], [1.00239, 3.79128, 18.46694], [-0.38637, 2.179706, 17.437957], [3.792907, 7.000104, 21.942094], [0.309081, 0.168753, 20.912895], [0.308872, 0.169804, 18.466135], [3.793155, 7.003289, 17.435511], [6.576039, 4.59383, 21.939529], [-1.776925, 6.203187, 20.91349], [-1.777131, 6.199909, 18.465955], [6.580869, 4.590845, 17.440017]]}}, "notes_on_the_results": {"warnings": ["One barrier is too near zero for this method to settle the type of alignment."]}, "run_times": ["r²SCAN+rVV10 relaxation of a free sheet in VASP, on 11×11 k-points (7 atoms): 219 s on 16 vCPUs (AMD EPYC).", "r²SCAN and HSE06 bands of a free sheet in VASP, on 18×18 k-points, 2 runs (4 to 7 atoms): 476 to 616 s each on 16 vCPUs (AMD EPYC, Intel Xeon).", "r²SCAN bands of a free sheet with spin–orbit coupling in VASP, on 36×36 k-points, 2 runs (4 to 7 atoms): 925 to 1,015 s each on 16 vCPUs (AMD EPYC).", "r²SCAN+rVV10 relaxation of a free sheet in VASP, on 9×9 k-points (4 atoms): 364 s on 16 vCPUs (AMD EPYC).", "r²SCAN+rVV10 search for the stack's spacing in VASP, on 3×3 k-points (112 atoms): 4,091 s on 16 vCPUs (AMD EPYC).", "r²SCAN+rVV10 relaxation of the stack in VASP, on 3×3 k-points (112 atoms): 5,057 s on 16 vCPUs (AMD EPYC).", "r²SCAN+rVV10 energy and dipole of the stack in VASP, on 3×3 k-points (112 atoms): 4,639 s on 16 vCPUs (AMD EPYC).", "r²SCAN+rVV10 energy and dipole of the stack's lower sheet in VASP, on 3×3 k-points (84 atoms): 1,314 s on 16 vCPUs (Intel Xeon).", "r²SCAN+rVV10 energy and dipole of the stack's upper sheet in VASP, on 3×3 k-points (28 atoms): 767 s on 16 vCPUs (AMD EPYC)."]}